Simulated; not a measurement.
{"reaction": "GeMe3(NEtMe) → GeMe3(NHMe) + C2H4", "what": "Loss of an alkene from NEtMe in (ethylmethylamino)trimethylgermane, in the gas", "ligands": {"Me": "methyl", "NEtMe": "ethylmethylamido", "NHMe": "methylamido"}, "about": "Each species is calculated as one uncharged molecule in vacuum, in its lowest form found, whatever its form in a real solid, liquid or vapour. Molecules are chosen to fill series, and some have never been made.", "series": ["Loss of an alkene from NEtMe in MMe3(NEtMe), in the gas", "Loss of an alkene from X in GeMe3X, in the gas", "Loss of an alkene from NEtMe in Ge(NEtMe)Z3, in the gas"], "method": {"program": "The DFT code, in Gaussian basis sets, with all electrons and scalar relativity (X2C).", "structures": "Shapes, conformers and spins were searched with the learned potential OrbMol-v2. The lowest few of each spin were then relaxed in PBE0-D3(BJ), which also gave the harmonic vibrations. That used x2c-TZVPPall on C and H, and the energies' basis on other atoms.", "energies": "Single points on those structures, each with a search for lower electronic states, in x2c-TZVPPall (quadruple zeta from K on) with added diffuse functions, and with no counterpoise correction. Open shells are unrestricted, and so is a singlet where that lowers it. Each species has the spin that is lowest in ωB97M-V, which is the main method. ωB97M(2) is a double hybrid.", "CCSD(T)": "On restricted Hartree–Fock orbitals, in x2c-TZVPPall, plus MP2's change on going to x2c-QZVPPall with added diffuse functions. Hf to Hg instead have cc-pwCVTZ-PP and cc-pwCVQZ-PP, with core potentials. The valence is correlated, with any shells just under it, and the rest is frozen. It isn't extrapolated to a complete basis.", "thermal_terms": "An ideal gas at 1 bar, of rigid rotors with PBE0-D3(BJ)'s unscaled harmonic vibrations. The entropy of modes under about 100 cm⁻¹ is damped by Grimme's formula. Only one conformer counts, so entropies and free energies of floppy molecules are rough. All the methods share these terms, and the spin–orbit shift.", "charges_and_bond_orders": "Intrinsic charges and spin populations come from the DFT code's own form of intrinsic atomic orbitals, and bond orders are Wiberg–Mayer indices in similar orbitals.", "spin_orbit_coupling": "Only degenerate radicals' first-order lowering is counted, from their PBE0 orbitals, or for a free atom from the DFT code's built-in PBE atom."}, "check_against_measurements": "This kind of step is unchecked, as the check had no such case. On 16 measured enthalpies of reductive elimination (of H2, CH4, SiH4 or a halogen, mostly from groups 13 and 14), ωB97M-V is off by a mean of 11 kJ/mol (3.7%), and passes the marks that were set beforehand.", "check_of_the_search": "Of 139 random reactions that were searched again, with 2.5 times the effort and other random starts, 0 of 263 species and 2 of 32 saddles came out over 4 kJ/mol lower. The largest fall in a barrier was 41 kJ/mol (13%). The reaction enthalpies moved by a mean of 0.1 kJ/mol (0.04%). That leaves out 1 whose repeat hadn't ended.", "products_less_reactants": {"enthalpy_at_298_K_kJ_per_mol": {"ωB97M-V": 77.6, "PBE0-D3(BJ)": 90.3, "r²SCAN-D4": 81.2, "ωB97M(2)": 79.3, "CCSD(T)": 74.5}, "agreement": "The 5 values agree on its sign. They span 16 kJ/mol, or 20% of ωB97M-V's.", "its_parts_kJ_per_mol": {"ωB97M-V electronic energy": 87.8, "spin–orbit shift": 0.0, "PBE0-D3(BJ) zero-point energy": -14.0, "heating to 298 K": 3.8}, "PBE0-D3(BJ)_entropy_at_298_K_J_per_mol_K": 171, "ωB97M-V_Gibbs_energy_at_1_bar_kJ_per_mol": {"298 K": 26, "500 K": -9, "700 K": -44}, "D3(BJ)_dispersion's_part_of_PBE0's_value_kJ_per_mol": 14.9}, "barrier": {"path": "One step, in the reactant's spin, in which a hydrogen moves from the alkyl group's second carbon to the ligand's donor atom, whose bond to that group breaks. No other mechanism was searched, and one may be faster.", "search": "It's the lowest found in 24 tries with the learned potential OrbMol-v2, refined in PBE0-D3(BJ). Only the potential's own saddle, which lies close by, was followed downhill to both sides.", "check_against_measurements": "This kind of step is unchecked, as the check had no such case. A check on 9 measured activation energies (of β-hydride elimination from alkyls of B, Al and Ga, and of the decay of SiH4, Si2H6 and GeH4) missed its marks, as only 5 gave a saddle in PBE0. With ωB97M-V added for such saddles, 9 of the same cases give one, and ωB97M-V is off by a mean of 10 kJ/mol (6.3%), and most on Si2H6, whose saddle lies under its products. Its changes between like molecules are 83% off, and too few are clear for a verdict.", "from_the_separate_reactants_to_the_saddle_without_tunnelling": {"enthalpy_at_298_K_kJ_per_mol": {"ωB97M-V": 257.0, "PBE0-D3(BJ)": 251.4, "r²SCAN-D4": 246.7, "ωB97M(2)": 258.6, "CCSD(T)": 257.5}, "agreement": "The 5 values agree on its sign. They span 12 kJ/mol, or 5% of ωB97M-V's.", "its_parts_kJ_per_mol": {"ωB97M-V electronic energy": 272.5, "spin–orbit shift": 0.0, "PBE0-D3(BJ) zero-point energy": -15.2, "heating to 298 K": -0.3}, "PBE0-D3(BJ)_entropy_at_298_K_J_per_mol_K": -1, "ωB97M-V_Gibbs_energy_at_1_bar_kJ_per_mol": {"298 K": 257, "500 K": 258, "700 K": 259}, "D3(BJ)_dispersion's_part_of_PBE0's_value_kJ_per_mol": -1.2}, "saddle_in_PBE0-D3(BJ)": {"imaginary_wavenumber_cm⁻¹": 996, "breaking": [{"bond": "C–H", "length_Å": 1.707, "order": 0.3}, {"bond": "N–C", "length_Å": 1.552, "order": 0.86}], "forming": [{"bond": "N–H", "length_Å": 1.146, "order": 0.56}], "moving_hydrogen's_intrinsic_charge_e": 0.28, "centre's_intrinsic_charge_e": 1.1, "atoms_Å": "Ge 0.000 0.000 0.000; C 1.582 -0.971 -0.545; H 1.316 -1.999 -0.795; H 2.309 -0.974 0.266; H 2.042 -0.507 -1.417; C -0.839 -0.784 1.565; H -0.148 -0.771 2.409; H -1.107 -1.821 1.355; H -1.747 -0.247 1.842; C -1.266 0.275 -1.447; H -2.114 0.872 -1.113; H -1.641 -0.689 -1.797; H -0.785 0.784 -2.282; C 2.885 2.355 0.311; C 1.598 2.419 -0.440; N 0.637 1.718 0.558; C -0.355 2.614 1.148; H 3.352 3.322 0.492; H 1.592 1.671 1.190; H 3.609 1.653 -0.103; H 1.538 1.878 -1.391; H 1.203 3.424 -0.601; H -0.898 2.113 1.949; H 0.166 3.479 1.568; H -1.069 2.963 0.401"}}, "rates": {"method": "Transition-state theory for this one path, with no tunnelling or recrossing. It's capped where the step or its reverse would outrun the collisions of hard spheres 5 Å across. It's the forward rate alone, in the high-pressure limit, so a small molecule at a reactor's pressure can be far slower, and a surface far faster. The rates aren't checked against measurements, and an error of 10 kJ/mol changes one 8-fold at 300 °C. The methods share their entropies, whose error can be tenfold too, and isn't in the spread.", "200 °C": {"log10_of_the_rate_per_s": {"ωB97M-V": -15.5, "PBE0-D3(BJ)": -14.9, "r²SCAN-D4": -14.3, "ωB97M(2)": -15.6, "CCSD(T)": -15.5}, "spread_across_methods_in_powers_of_ten": 1.3, "in_ωB97M-V": {"set_by": "the saddle", "ΔH_kJ_per_mol": 257, "log10_of_the_prefactor_of_exp(−ΔH/RT)_per_s": 12.9}}, "300 °C": {"log10_of_the_rate_per_s": {"ωB97M-V": -10.5, "PBE0-D3(BJ)": -9.9, "r²SCAN-D4": -9.5, "ωB97M(2)": -10.6, "CCSD(T)": -10.5}, "spread_across_methods_in_powers_of_ten": 1.1, "in_ωB97M-V": {"set_by": "the saddle", "ΔH_kJ_per_mol": 257, "log10_of_the_prefactor_of_exp(−ΔH/RT)_per_s": 13.0}}, "400 °C": {"log10_of_the_rate_per_s": {"ωB97M-V": -6.9, "PBE0-D3(BJ)": -6.5, "r²SCAN-D4": -6.1, "ωB97M(2)": -7.0, "CCSD(T)": -7.0}, "spread_across_methods_in_powers_of_ten": 0.9, "in_ωB97M-V": {"set_by": "the saddle", "ΔH_kJ_per_mol": 257, "log10_of_the_prefactor_of_exp(−ΔH/RT)_per_s": 13.0}}}, "species": [{"species": "GeMe3(NEtMe)", "name": "(ethylmethylamino)trimethylgermane", "formula": "C6H17GeN", "spin": "singlet", "starts_relaxed": {"by the learned potential": 32, "by DFT, until clearly higher": 2}, "in_PBE0-D3(BJ)": {"bonds_to_the_centre": [{"ligand": "Me", "count": 2, "distances_Å": {"Ge–C": 1.945}, "bond_order": 0.91, "relaxed_force_constant_N_per_m": 262, "ligand's_intrinsic_charge_e": -0.25}, {"ligand": "Me", "count": 1, "distances_Å": {"Ge–C": 1.957}, "bond_order": 0.87, "relaxed_force_constant_N_per_m": 247, "ligand's_intrinsic_charge_e": -0.27}, {"ligand": "NEtMe", "count": 1, "distances_Å": {"Ge–N": 1.849}, "bond_order": 0.84, "relaxed_force_constant_N_per_m": 307, "ligand's_intrinsic_charge_e": -0.34}], "angles_degrees": {"C–Ge–C": [109, 111], "C–Ge–N": [107, 112]}, "centre's_charge_e": {"intrinsic": 1.1, "Bader": 1.76}, "dipole_moment_D": 0.5, "highest_filled_level_eV": -5.77, "orbital_gap_eV": 5.51, "zero_point_energy_kJ_per_mol": 578.4, "entropy_at_298_K_J_per_mol_K": 477, "strongest_harmonic_infrared_bands_[cm⁻¹,km/mol]": [[835, 152], [1026, 60], [1252, 54], [2959, 84], [2999, 69]], "atoms_Å": "Ge 0.000 0.000 0.000; C 1.413 -0.958 -0.932; H 1.146 -2.012 -1.014; H 2.359 -0.886 -0.395; H 1.549 -0.557 -1.937; C -0.173 -0.649 1.838; H 0.782 -0.601 2.360; H -0.519 -1.684 1.841; H -0.898 -0.045 2.386; C -1.706 -0.212 -0.912; H -2.502 0.316 -0.386; H -1.977 -1.268 -0.962; H -1.637 0.182 -1.926; C 2.511 2.086 1.318; C 1.806 2.206 -0.029; N 0.418 1.800 -0.060; C -0.469 2.694 0.643; H 3.537 2.456 1.252; H 2.000 2.661 2.092; H 2.552 1.045 1.648; H 2.355 1.621 -0.772; H 1.860 3.249 -0.367; H -1.509 2.407 0.471; H -0.317 2.731 1.733; H -0.351 3.716 0.264"}}, {"species": "GeMe3(NHMe)", "name": "trimethyl(methylamino)germane", "formula": "C4H13GeN", "spin": "singlet", "starts_relaxed": {"by the learned potential": 24, "by DFT, until clearly higher": 1}, "in_PBE0-D3(BJ)": {"bonds_to_the_centre": [{"ligand": "Me", "count": 1, "distances_Å": {"Ge–C": 1.956}, "bond_order": 0.86, "relaxed_force_constant_N_per_m": 248, "ligand's_intrinsic_charge_e": -0.27}, {"ligand": "Me", "count": 2, "distances_Å": {"Ge–C": 1.944}, "bond_order": 0.91, "relaxed_force_constant_N_per_m": 264, "ligand's_intrinsic_charge_e": -0.25}, {"ligand": "NHMe", "count": 1, "distances_Å": {"Ge–N": 1.847}, "bond_order": 0.86, "relaxed_force_constant_N_per_m": 307, "ligand's_intrinsic_charge_e": -0.35}], "angles_degrees": {"C–Ge–C": [110, 111, 112], "C–Ge–N": [106, 107, 112]}, "centre's_charge_e": {"intrinsic": 1.12, "Bader": 1.76}, "dipole_moment_D": 0.79, "highest_filled_level_eV": -6.24, "orbital_gap_eV": 5.96, "zero_point_energy_kJ_per_mol": 430.2, "entropy_at_298_K_J_per_mol_K": 430, "strongest_harmonic_infrared_bands_[cm⁻¹,km/mol]": [[526, 86], [836, 137], [1128, 81], [2973, 92], [3056, 67]], "atoms_Å": "Ge 0.000 0.000 0.000; C 0.082 0.337 -1.925; H -0.920 0.496 -2.327; H 0.533 -0.511 -2.443; H 0.679 1.226 -2.132; C -0.939 -1.662 0.369; H -0.963 -1.847 1.443; H -1.964 -1.610 0.000; H -0.443 -2.501 -0.120; C -0.830 1.516 0.893; H -0.855 1.346 1.969; H -1.851 1.654 0.534; H -0.274 2.434 0.698; C 2.671 0.834 0.503; N 1.682 -0.199 0.737; H 2.259 1.807 0.781; H 3.550 0.675 1.133; H 3.019 0.913 -0.538; H 2.066 -1.119 0.577"}}, {"species": "C2H4", "name": "ethylene", "formula": "C2H4", "smiles": "C=C", "spin": "singlet"}], "run_times": ["search over shapes, conformers and spins, with the learned potential OrbMol-v2, 3 runs (6 to 25 atoms): 14 to 239 s each on 4 vCPUs (AMD EPYC).", "PBE0-D3(BJ) relaxations and vibrations, in the DFT code, 2 runs (19 to 25 atoms): 117 to 302 s each on 8 vCPUs (AMD EPYC).", "single points in four functionals, with PBE0's charges and bond orders, in the DFT code, 3 runs (19 to 25 atoms): 132 to 172 s each on 8 vCPUs (AMD EPYC).", "PBE0-D3(BJ) relaxations and vibrations, in the DFT code (6 atoms): 10 s on 4 vCPUs (AMD EPYC).", "single points in four functionals, with PBE0's charges and bond orders, in the DFT code (6 atoms): 17 s on 4 vCPUs (AMD EPYC).", "CCSD(T) in a triple-zeta basis, and MP2 in a quadruple-zeta one, in the DFT code, 2 runs (25 atoms): 508 to 531 s each on 32 vCPUs (AMD EPYC).", "CCSD(T) in a triple-zeta basis, and MP2 in a quadruple-zeta one, in the DFT code (19 atoms): 245 s on 16 vCPUs (AMD EPYC).", "CCSD(T) in a triple-zeta basis, and MP2 in a quadruple-zeta one, in the DFT code (6 atoms): 5 s on 4 vCPUs (AMD EPYC).", "search for the saddle point, with the learned potential OrbMol-v2 (25 atoms): 515 s on 4 vCPUs (AMD EPYC).", "PBE0-D3(BJ) saddle search and vibrations, in the DFT code (25 atoms): 141 s on 8 vCPUs (AMD EPYC)."]}